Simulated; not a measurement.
{"formula": "CmHSe", "space_group": "P-6m2", "property": "band gap", "method": {"name": "HSE06, without phonons or spin–orbit coupling, but for the values that name the coupling", "program": "dft", "known_error": "We have no test on such magnets, and in our tests on four magnetic dioxides of actinides HSE06 missed the measured gap by 0.3 eV on average."}, "notes": ["Whether the gap is direct is judged in the zone of the magnetic cell, which is 4 times as large as the crystal's primitive cell and folds its bands.", "That is with the moments along c, and is only an estimate, since a magnet's band edges may be other states in the two methods.", "The remaining notes are on the crystal's structure and ground state.", "Nearly all the compounds of Cm from which the hull is built are copies of like elements' compounds, so a missing competing phase is likelier than usual.", "r²SCAN can choose the wrong magnetic order, or give one to a crystal that really has none."], "values": {"band_gap_eV": 2.21, "gap_type": "indirect", "least_direct_gap_eV": 2.84, "band_gap_with_spin_orbit_eV": 2.05}, "structure": {"cell": {"a": 3.924, "c": 3.998}, "sites": [["Cm", "1a", 0, 0, 0], ["H", "1c", "1/3", "2/3", 0], ["Se", "1f", "2/3", "1/3", 0.5]], "relaxed_in": "r²SCAN", "starting_structure": "a guess, made by putting other elements into another crystal's structure, with its cell estimated from like compounds, by learned potentials and a fit to DFT's volumes"}, "ground_state": {"method": "r²SCAN", "program": "dft", "energy_above_hull_meV_per_atom": 0, "band_gap_eV": 1.78, "band_gap_with_spin_orbit_eV": 1.62, "magnetic_order": "antiferromagnetic"}, "notes_on_the_results": {"notes": ["The gap with spin–orbit coupling is HSE06's, less the 0.16 eV that the coupling takes from the gap in r²SCAN on this structure."]}, "run_times": {"this_property": ["HSE06 single point with band energies (12 atoms, 32 k-points, bands at 1 k-point, spin-polarised): 2.0 min on 16 vCPUs (Intel Xeon).", "PBEsol+U single point (12 atoms, 3×3×3 k-mesh, spin-polarised): 18 s on 4 vCPUs (Intel Xeon).", "HSE06 single point (12 atoms, 32 k-points, spin-polarised): 64 s on 16 vCPUs (Intel Xeon).", "Together these used 50 vCPU-minutes."]}}